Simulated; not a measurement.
{"material": "A free film of polar orthorhombic (Pca2₁) Hf0.5Zr0.5O2 with (110) faces, 8 layers of cations thick, at -3% biaxial strain, bare", "series": ["A free film of polar orthorhombic (Pca2₁) Hf0.5Zr0.5O2 with (110) faces, 8 layers of cations thick, bare. What changes is the strain.", "A free film of a compound in the phase polar orthorhombic (Pca2₁) with (110) faces, 8 layers of cations thick, at -3% biaxial strain, bare. What changes is the compound.", "A free film of Hf0.5Zr0.5O2 with faces that come from the fluorite cube's {110}, 8 layers of cations thick, at -3% biaxial strain, bare. What changes is the phase and its face."], "method": "Plane-wave PAW DFT in VASP 6.6.1, with static nuclei and a 600 eV cutoff, on a neutral periodic film of Hf8Zr8O32 with 14 Å of vacuum and a dipole correction. It was cut from the crystal's r²SCAN+rVV10 structure (indexed on a cell of 5.249, 5.038 and 5.061 Å at 90.0°, 90.0° and 90.0°), with a face of 4.909 × 7.056 Å at 90.0°. Hf and Zr fill alternate planes, which cross the film. Energies are on a 2×1 k-mesh that is shifted off Γ. Levels are on a 2×2 one with Γ, which can miss a band's edge, and so are HSE06's energies, as differences from r²SCAN+rVV10's. One-shot HSE06 is HSE06's energy and levels on r²SCAN+rVV10's orbitals, without self-consistency. There is no vibrational energy, substrate or electrode. The learned potential PET-MAD, with an electrostatic term of ours, relaxed 227 arrangements of a face on 1 cut between the layers of cations, with the inside held, and then 23 whole films. It also relaxed 8 starts made from the forms that like films take at another thickness or strain, in a smaller cell or in a like compound, or from its own with Hf and Zr exchanged. This film comes from such a start. With steps from PET-MAD, r²SCAN+rVV10 relaxed 5 structures, and this is the lowest that keeps the phase. The others ended -0.15, -0.17, +0.48 and +0.56 eV from it. No larger cell was searched, and no other phase unless this film or a like one fell into it. Every atom was free, with no symmetry. The other functionals' values are single points on that structure and on its crystal's. By our own marks, a film keeps its phase if at most a twentieth of its middle layers' bonds break, as few are new, and as vectors they lie within 0.35 Å of the crystal's on average. A bond that moves by over 1.2 Å counts as broken.", "known_errors": ["r²SCAN+rVV10's bare surface energies, as means over Wulff shapes, against 17 measured on oxides, nearly all by calorimetry on powders: 28% off on average (our mark is 25%), and 7 are too large in size; the changes between them are 79% off (mark 50%), and 37 of 49 go the right way. This missed our marks. The measurements disagree too: monoclinic ZrO2 has 3.45 J/m² by its heat of solution (Radha et al., 2009), and 1.93 by that of adsorbing water (Drazin and Castro, 2015).", "r²SCAN+rVV10's shifts of the outer atoms, against 18 from diffraction on TiO2, Al2O3, MgO and ZnO: 64% off on average (our mark is 40%), and 12 are too large in size; 16 of 18 have the right sign. This missed our marks.", "The crystals' ionisation energies in HSE06, one-shot or self-consistent, against 9 from photoemission on oxides and GaN: 7% off on average (our mark is 10%), and 3 are too large in size; the changes between them are 71% off (mark 50%), and 24 of 27 go the right way. This missed our marks.", "A search with twice the effort, from another seed, found a lower form, by over 0.02 J/m², in 0 of 40 bare films that keep their phase. The largest gain was 0.00 J/m², or 0% of their mean surface energy.", "The records give the forms so found, but a film with no such start may have missed as much.", "In PBEsol, Quantum ESPRESSO's energies for each area differ from VASP's by 1.1% on average, in 82 of our bare films.", "On average over the 306 of our bare Hf0.5Zr0.5O2 films that had both, one-shot HSE06 differs from self-consistent HSE06 by 0.2% in the energy for each area, +0.05 eV (+0.6%) in the ionisation energy and +0.13 eV (+2.4%) in the gap."], "doubts": ["Some of these results are doubtful; see the notes after them."], "thickness_at_the_crystal's_density_nm": 1.48, "r²SCAN+rVV10_phase": "Of the 84 bonds that its middle has as cut, it has broken 0, and it has made 0 new. As vectors they lie 0.07 Å from the crystal's. The coordination there is 6.8. So it keeps its phase. It is only metastable, as another film that was found lies 0.17 eV a cell (11 meV per cation) lower in r²SCAN+rVV10, at the same lattice. Of the 78 bonds that that one's middle has as cut, it has broken 4, and it has made 6 new. As vectors they lie 0.56 Å from the crystal's. The coordination there is 6.4. So it has left its phase, as it was cut. Of the compound's crystals that we calculated, each turned and strained to fit, the nearest to its middle is tetragonal (P4₂/nmc), with the atoms a root-mean-square 0.30 Å off, and the next is non-polar orthorhombic (Pbcn), at 0.32 Å. That is no close fit.", "energies": {"about": "The film's energy over that of its crystal under the same strain, for the area of its two faces, so it's their mean.", "surface_energy_J_per_m2": {"r²SCAN+rVV10": 2.041, "r²SCAN": 1.771, "PBEsol": 1.678, "LDA": 1.965, "one-shot HSE06": 1.653, "HSE06": 1.647, "spread_as_percent_of_the_main_value": 19}, "the_compound's_usual_phase": "monoclinic (P2₁/c)", "the_film's_energy_over_that_phase's_crystal_meV_per_cation": {"r²SCAN+rVV10": 678.7, "r²SCAN": 635.9, "PBEsol": 586.1, "LDA": 612.2, "one-shot HSE06": 602.9, "HSE06": 601.6}, "its_own_crystal's_part_of_that_meV_per_cation": {"r²SCAN+rVV10": 127.1, "r²SCAN": 157.2, "PBEsol": 132.8, "LDA": 81.2, "one-shot HSE06": 156.3, "HSE06": 156.6}}, "r²SCAN+rVV10_stress": {"about": "The film's stress beyond its crystal's, as the mean of its two faces. It's positive where a face would shrink, and x is along the cell's first axis.", "surface_stress_N_per_m": {"xx": 0.63, "yy": 8.78, "xy": 0.0}, "the_crystal's_own_GPa": {"xx": -12.99, "yy": -15.57, "xy": 0.02}}, "r²SCAN+rVV10_polarisation": {"cations'_mean_shift_against_the_anions_along_x_y_and_the_normal_A": {"in_the_crystal": [-0.323, 0.0, 0.0], "in_the_film's_middle": [-0.328, 0.0, 0.0]}, "about_that_shift": "The film's is the crystal's, plus the mean change in each middle cation's offset from the centre of the 8 anions that are its nearest in the unstrained crystal.", "that_shift_in_the_middle_along_the_crystal's_as_percent_of_it": 102}, "levels_eV": {"the_top's_vacuum_over_the_bottom's": {"r²SCAN+rVV10": 0.01, "r²SCAN": 0.01, "PBEsol": 0.01, "LDA": 0.01, "HSE06": 0.01}, "about_the_edges": "Against the vacuum beside each face. The film's own edges are its last filled and first empty levels, wherever in the film they lie. The crystal's edges are those of the bulk, placed by the mean potential at the middle layers' cations, so they leave out surface states and confinement.", "the_film's_own_edges": {"r²SCAN+rVV10": {"top": {"ionisation_energy": 5.6, "electron_affinity": 1.9}, "bottom": {"ionisation_energy": 5.6, "electron_affinity": 1.9}, "gap": 3.7}, "one-shot HSE06": {"top": {"ionisation_energy": 6.38, "electron_affinity": 1.42}, "bottom": {"ionisation_energy": 6.37, "electron_affinity": 1.41}, "gap": 4.96}, "HSE06": {"top": {"ionisation_energy": 6.31, "electron_affinity": 1.48}, "bottom": {"ionisation_energy": 6.31, "electron_affinity": 1.47}, "gap": 4.83}}, "the_crystal's_edges": {"r²SCAN+rVV10": {"top": {"ionisation_energy": 6.48, "electron_affinity": 1.82}, "bottom": {"ionisation_energy": 6.47, "electron_affinity": 1.81}, "gap": 4.66}, "one-shot HSE06": {"top": {"ionisation_energy": 7.23, "electron_affinity": 1.33}, "bottom": {"ionisation_energy": 7.22, "electron_affinity": 1.33}, "gap": 5.89}, "HSE06": {"top": {"ionisation_energy": 7.16, "electron_affinity": 1.36}, "bottom": {"ionisation_energy": 7.16, "electron_affinity": 1.36}, "gap": 5.8}}}, "r²SCAN+rVV10_structure": {"about": "Coordinations are Hoppe's effective ones, with their weighted bond lengths. An anion's charge is Bader's, with its hydrogens'. A face's anions are those down to 1.2 Å under its outer layer of cations.", "space_group_within_0.05_A": "P2_1", "its_cut_leaves_two_like_faces": true, "the_crystal": {"coordination": 6.8, "bond_A": 2.117, "bader_charge_e": 2.66, "anions": ["4 O on 3 cations at 2.09 Å, -1.33 e", "4 O on 4 cations at 2.15 Å, -1.33 e"]}, "layers_of_cations_from_the_top": {"coordination": [4.8, 6.6, 6.7, 6.8, 6.8, 6.7, 6.6, 4.8], "bond_A": [2.041, 2.123, 2.119, 2.119, 2.119, 2.119, 2.123, 2.041], "bader_charge_e": [2.58, 2.64, 2.66, 2.66, 2.66, 2.66, 2.64, 2.58]}, "spacings_between_them_A": [1.862, 1.741, 2.018, 1.694, 2.018, 1.741, 1.862], "their_changes_from_the_crystal's_percent": [-9.7, 5.5, -2.1, 2.7, -2.1, 5.5, -9.7], "each_face's_anions_and_any_foreign_ones_inside": {"top": ["2 O on 2 cations at 2.00 Å, -1.28 e", "2 O on 3 cations at 2.12 Å, -1.31 e"], "bottom": ["2 O on 2 cations at 2.00 Å, -1.28 e", "2 O on 3 cations at 2.12 Å, -1.31 e"]}, "cell_A": [[4.909, 0.0, 0.0], [0.0, 7.056, 0.0], [0.0, 0.0, 28.7]], "fractional_positions": {"O": "0.1822 0.3170 0.7569; 0.4852 0.7934 0.7256; 0.9942 0.8072 0.7241; 0.6338 0.1578 0.7158; 0.4854 0.5072 0.6694; 0.9822 0.5028 0.6665; 0.1310 0.1378 0.6662; 0.6273 0.9967 0.6312; 0.1258 0.7965 0.6271; 0.4875 0.2953 0.5926; 0.6204 0.6622 0.5920; 0.9863 0.2841 0.5906; 0.1220 0.6127 0.5391; 0.4853 0.9921 0.5377; 0.9893 0.9791 0.5362; 0.6207 0.4811 0.5045; 0.1206 0.2746 0.4955; 0.4895 0.7766 0.4638; 0.9853 0.7636 0.4624; 0.6222 0.1429 0.4609; 0.4868 0.4717 0.4095; 0.1206 0.0934 0.4081; 0.9878 0.4604 0.4073; 0.6263 0.9592 0.3728; 0.1279 0.7590 0.3687; 0.6317 0.6178 0.3338; 0.4829 0.2529 0.3335; 0.9859 0.2485 0.3307; 0.1346 0.5977 0.2842; 0.4953 0.9484 0.2760; 0.9863 0.9625 0.2744; 0.6829 0.4388 0.2431", "Hf": "0.2603 0.0609 0.7273; 0.7345 0.2650 0.6547; 0.2381 0.5311 0.6031; 0.7349 0.7469 0.5276; 0.2352 0.0087 0.4724; 0.7384 0.2246 0.3969; 0.2352 0.4907 0.3453; 0.7611 0.6948 0.2727", "Zr": "0.2269 0.5645 0.7234; 0.7374 0.7618 0.6663; 0.2399 0.0400 0.5966; 0.7387 0.2320 0.5314; 0.2388 0.5236 0.4686; 0.7404 0.7157 0.4035; 0.2381 0.9940 0.3337; 0.7279 0.1912 0.2766"}}, "notes_on_the_results": {"doubts": ["It lies on another cut of the crystal than the one that breaks the fewest bonds, on which it ended higher or left its phase. Like films may lie on either cut, and a difference between them can be mainly due to that.", "No barrier towards the lower film was calculated, so this one may only rest on a shoulder on the way there."]}, "run_times": ["a crystal's r²SCAN+rVV10 relaxation in VASP, with steps from PET-MAD, 6 runs (12 to 24 atoms): 219 to 776 s each on 16 vCPUs (AMD EPYC, Intel Xeon).", "a crystal's r²SCAN+rVV10 relaxation in VASP, with steps from PET-MAD (12 atoms): 846 s on 8 vCPUs (AMD EPYC).", "a search of the faces with the learned potential PET-MAD, 2 runs (48 atoms): 280 to 340 s each on 16 vCPUs (AMD EPYC).", "a film's r²SCAN+rVV10 relaxation in VASP, with steps from PET-MAD, 6 runs (48 atoms): 200 to 2,234 s each on 16 vCPUs (AMD EPYC, Intel Xeon).", "relaxations with the learned potential PET-MAD, 3 runs (48 atoms): 54 to 74 s each on 8 vCPUs (AMD EPYC, Intel Xeon).", "a film's single points in VASP, in r²SCAN+rVV10, r²SCAN, PBEsol and the LDA, with Bader's charges by critic2 (48 atoms): 462 s on 16 vCPUs (Intel Xeon).", "a film's one-shot HSE06 single point in VASP, after one in r²SCAN+rVV10 (48 atoms): 529 s on 16 vCPUs (Intel Xeon).", "a film's HSE06 single point in VASP, after one in r²SCAN+rVV10 (48 atoms): 7,261 s on 32 vCPUs (AMD EPYC).", "a crystal's single points in VASP, in r²SCAN+rVV10, r²SCAN, PBEsol and the LDA, with Bader's charges by critic2, 2 runs (12 atoms): 133 to 216 s each on 8 vCPUs (AMD EPYC).", "a crystal's one-shot HSE06 single point in VASP, after one in r²SCAN+rVV10, 4 runs (12 atoms): 177 to 249 s each on 8 vCPUs (AMD EPYC).", "a crystal's HSE06 single point in VASP, after one in r²SCAN+rVV10, 4 runs (12 atoms): 742 to 1,308 s each on 32 vCPUs (AMD EPYC, Intel Xeon).", "a crystal's single points in VASP, in r²SCAN+rVV10, r²SCAN, PBEsol and the LDA, with Bader's charges by critic2, 2 runs (12 atoms): 215 to 322 s each on 16 vCPUs (AMD EPYC)."]}